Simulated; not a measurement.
{"material": "amorphous Sr₀.₇Ti₀.₃O₁.₃ on Si", "family": "amorphous insulators on silicon, germanium and other cubic channels", "design": {"channel": "Si", "host": "Sr", "guest": "Ti", "share": 0.3, "nitrogen": 0}, "what": "one periodic stack of amorphous Sr₀.₇Ti₀.₃O₁.₃ and Si(001), with two interfaces", "formula": "Sr35Ti15O81Si88", "method": "A stack is periodic, with two abrupt interfaces on Si(001), and has no native oxide, interlayer, hydrogen or fixed charge. The insulator has just enough extra anions to take the electrons of the faces' cut bonds. The insulator was melted and quenched between the faces by the learned potential PET-MAD, with every mass set to 25 u, under restraints that keep the channel whole, its back bonds free of anions, the anions apart and the film unpolarised. Then r²SCAN relaxed it for up to about eight steps at one k-point, with the channel's inner planes held, and lined up the two sides by the potentials at their atoms. The insulator's edges are medians over 6 cells of the glass alone, which PET-MAD quenched and r²SCAN relaxed. They are from PBE0 with 1/ε∞ of exact exchange, in one snapshot of PET-MAD's zero-point and 300 K vibrations. The channel's edges are HSE06's at r²SCAN's lattice, with the valence edge raised as spin–orbit coupling raises r²SCAN's. The code is our DFT code, but for the channel's lattice and spin–orbit shift and the glass's ε∞, which are VASP's.", "check_against_measurements": {"summary": "This method failed its check, against internal photoemission from one group on 12 channels and photoemission from seven groups on silicon. Between channels, a change in the insulator's conduction edge over the channel's valence edge was 0.68 eV off (root mean square), where 0.5 was allowed and predicting no change gives 0.70. A change of insulator was 0.69 eV off for electrons, against 0.64, and 0.87 for holes, against 0.92. Without silica, both were about twice as far off as predicting no change. Against internal photoemission, the conduction edges of insulators other than silica lay 0.5 eV too low on silicon, on average, and 0.5 eV too high on germanium. Barriers for holes were 0.7 eV too high on average, and Al₂O₃'s and HfO₂'s on silicon 0.9 to 2.3 eV too high. Nine of the alloy channels weren't compared, SiGe among them. The channel's gap, which the barrier for electrons subtracts, is unchecked, as are the density, the permittivity and the bonds.", "properties": {}}, "caveats": ["The potential feels no long-range field, and it sets where the ions near the interface end up, and so the interface's dipole. Melting eight pairs again in r²SCAN moved their mean barriers by up to 0.7 eV, and the standard errors leave that out.", "A stack has a gap if r²SCAN gives it over 0.3 eV at its one k-point. The others are averaged in, and the mean is unsound if they are the majority.", "By our own rule, a cell is partly crystallised if its cations' strongest Bragg peak is over half a perfect crystal's. Glassy ones have 0.15 to 0.4 of it, and some lie between.", "The hybrid's gaps of these glasses can miss those of real films by about 2 eV either way. Silica's is 9.9 eV against a measured 8.9 (Afanas'ev and Stesmans, 2000)."], "this_stack": {"electron_barrier_ev": 1.739, "hole_barrier_ev": 2.597, "r2scan_gap_at_one_k_point_ev": 1.166}, "mean_of_all_stacks": {"electron_barrier_ev": 1.476, "hole_barrier_ev": 2.86, "percent_with_a_gap": 90.0}, "partly_crystallised": false, "strongest_bragg_peak_of_the_cations": 0.243, "mean_atom_of_the_channel_faces": {"bonds_to_insulator_anions": 2.0, "bonds_to_insulator_cations": 0.0, "bonds_along_the_face": 0.0, "share_with_under_four_bonds": 0.0}, "largest_force_left_ev_angstrom": 0.251, "quench_ps": 13.8, "structure_from_learned_potential": {"lattice_angstrom": [[10.88, 0.0, 0.0], [0.0, 10.88, 0.0], [0.0, 0.0, 34.238]], "sites_fractional": [["Si", 0.987, 0.9798, 0.3978], ["Si", 0.271, 0.2817, 0.3971], ["Si", 0.019, 0.5259, 0.3985], ["Si", 0.2305, 0.7316, 0.3976], ["Si", 0.5283, 0.0164, 0.3981], ["Si", 0.7292, 0.2325, 0.3928], ["Si", 0.4846, 0.4819, 0.3973], ["Si", 0.7749, 0.7765, 0.4038], ["Si", 0.1232, 0.3804, 0.358], ["Si", 0.3753, 0.1245, 0.3606], ["Si", 0.1233, 0.8711, 0.3573], ["Si", 0.3753, 0.6249, 0.3583], ["Si", 0.6205, 0.3751, 0.3558], ["Si", 0.8778, 0.122, 0.3575], ["Si", 0.632, 0.8729, 0.3592], ["Si", 0.8733, 0.6315, 0.3606], ["Si", 0.0012, 0.2505, 0.3185], ["Si", 0.2501, 0.0005, 0.3193], ["Si", 0.9977, 0.7487, 0.3177], ["Si", 0.2509, 0.5017, 0.3176], ["Si", 0.4965, 0.2476, 0.3175], ["Si", 0.7511, 0.9989, 0.3176], ["Si", 0.5018, 0.7506, 0.3191], ["Si", 0.7513, 0.5027, 0.3191], ["Si", 0.125, 0.125, 0.278], ["Si", 0.375, 0.375, 0.278], ["Si", 0.125, 0.625, 0.278], ["Si", 0.375, 0.875, 0.278], ["Si", 0.625, 0.125, 0.278], ["Si", 0.875, 0.375, 0.278], ["Si", 0.625, 0.625, 0.278], ["Si", 0.875, 0.875, 0.278], ["Si", 0.0, 0.0, 0.2383], ["Si", 0.25, 0.25, 0.2383], ["Si", 0.0, 0.5, 0.2383], ["Si", 0.25, 0.75, 0.2383], ["Si", 0.5, 0.0, 0.2383], ["Si", 0.75, 0.25, 0.2383], ["Si", 0.5, 0.5, 0.2383], ["Si", 0.75, 0.75, 0.2383], ["Si", 0.125, 0.375, 0.1986], ["Si", 0.375, 0.125, 0.1986], ["Si", 0.125, 0.875, 0.1986], ["Si", 0.375, 0.625, 0.1986], ["Si", 0.625, 0.375, 0.1986], ["Si", 0.875, 0.125, 0.1986], ["Si", 0.625, 0.875, 0.1986], ["Si", 0.875, 0.625, 0.1986], ["Si", 0.0, 0.25, 0.1589], ["Si", 0.25, 0.0, 0.1589], ["Si", 0.0, 0.75, 0.1589], ["Si", 0.25, 0.5, 0.1589], ["Si", 0.5, 0.25, 0.1589], ["Si", 0.75, 0.0, 0.1589], ["Si", 0.5, 0.75, 0.1589], ["Si", 0.75, 0.5, 0.1589], ["Si", 0.125, 0.125, 0.1192], ["Si", 0.375, 0.375, 0.1192], ["Si", 0.125, 0.625, 0.1192], ["Si", 0.375, 0.875, 0.1192], ["Si", 0.625, 0.125, 0.1192], ["Si", 0.875, 0.375, 0.1192], ["Si", 0.625, 0.625, 0.1192], ["Si", 0.875, 0.875, 0.1192], ["Si", 0.9991, 0.0007, 0.0784], ["Si", 0.2478, 0.2511, 0.0786], ["Si", 0.9975, 0.5026, 0.0805], ["Si", 0.2531, 0.7461, 0.0799], ["Si", 0.4983, 0.9998, 0.0795], ["Si", 0.7506, 0.2483, 0.0793], ["Si", 0.498, 0.5015, 0.0783], ["Si", 0.7485, 0.7506, 0.0787], ["Si", 0.1211, 0.3811, 0.0403], ["Si", 0.3692, 0.1202, 0.0392], ["Si", 0.1257, 0.8684, 0.0414], ["Si", 0.3725, 0.6237, 0.0368], ["Si", 0.6243, 0.3738, 0.0402], ["Si", 0.8728, 0.124, 0.0373], ["Si", 0.619, 0.8716, 0.0389], ["Si", 0.871, 0.6215, 0.0396], ["Si", 0.9756, 0.2817, 0.001], ["Si", 0.2635, 0.9704, 0.0002], ["Si", 0.0167, 0.7283, 0.0021], ["Si", 0.2246, 0.5182, 0.9976], ["Si", 0.5161, 0.2293, 0.0026], ["Si", 0.7217, 0.014, 0.9991], ["Si", 0.4769, 0.7694, 0.9967], ["Si", 0.7616, 0.4812, 0.9993], ["O", 0.0595, 0.3755, 0.5229], ["Sr", 0.915, 0.4812, 0.7981], ["Ti", 0.3274, 0.2991, 0.4856], ["O", 0.6094, 0.0916, 0.6477], ["O", 0.7052, 0.5355, 0.9599], ["Ti", 0.0405, 0.7423, 0.5733], ["O", 0.6788, 0.0144, 0.544], ["Sr", 0.255, 0.2264, 0.9406], ["O", 0.2834, 0.7893, 0.4371], ["O", 0.785, 0.4617, 0.859], ["O", 0.3489, 0.955, 0.5866], ["O", 0.2936, 0.3827, 0.8252], ["O", 0.3118, 0.6346, 0.7979], ["O", 0.6941, 0.557, 0.6699], ["O", 0.1779, 0.5719, 0.6912], ["O", 0.4489, 0.7589, 0.5311], ["Ti", 0.6704, 0.8716, 0.8275], ["Sr", 0.8235, 0.0371, 0.739], ["O", 0.1776, 0.9141, 0.6779], ["Sr", 0.7275, 0.3137, 0.6622], ["O", 0.9753, 0.1242, 0.517], ["Sr", 0.1268, 0.8014, 0.8184], ["Sr", 0.9924, 0.9129, 0.4975], ["O", 0.1832, 0.0402, 0.8234], ["O", 0.6801, 0.836, 0.6229], ["O", 0.9641, 0.7869, 0.962], ["O", 0.7779, 0.2878, 0.4333], ["Sr", 0.9805, 0.0233, 0.9427], ["O", 0.0344, 0.2415, 0.9602], ["Sr", 0.514, 0.1101, 0.5801], ["O", 0.9841, 0.3723, 0.6781], ["O", 0.6706, 0.2304, 0.8098], ["O", 0.1294, 0.6244, 0.412], ["O", 0.1202, 0.5846, 0.8567], ["Sr", 0.4579, 0.8309, 0.8925], ["Sr", 0.6623, 0.1402, 0.4842], ["O", 0.6185, 0.1225, 0.9903], ["O", 0.9177, 0.6052, 0.7261], ["Sr", 0.4943, 0.7438, 0.4589], ["O", 0.9988, 0.7033, 0.524], ["O", 0.5531, 0.3287, 0.5682], ["O", 0.8831, 0.8801, 0.4152], ["Sr", 0.3279, 0.4788, 0.7444], ["O", 0.0438, 0.1121, 0.7357], ["O", 0.7573, 0.321, 0.5118], ["O", 0.0346, 0.9144, 0.8831], ["Sr", 0.139, 0.2413, 0.7936], ["O", 0.2731, 0.4601, 0.9574], ["O", 0.5742, 0.9882, 0.85], ["Sr", 0.007, 0.4193, 0.6051], ["O", 0.7226, 0.7291, 0.4449], ["O", 0.4701, 0.2936, 0.7604], ["O", 0.3241, 0.4552, 0.5025], ["O", 0.2119, 0.8978, 0.5149], ["Sr", 0.5903, 0.1249, 0.9154], ["O", 0.7527, 0.9662, 0.9554], ["Sr", 0.9814, 0.2565, 0.4569], ["O", 0.4921, 0.9636, 0.4405], ["O", 0.9876, 0.8987, 0.5809], ["Sr", 0.7453, 0.4997, 0.467], ["O", 0.5896, 0.7728, 0.7922], ["Sr", 0.4025, 0.8191, 0.7522], ["Ti", 0.3124, 0.8379, 0.5517], ["Sr", 0.4335, 0.1669, 0.6956], ["O", 0.528, 0.7254, 0.9546], ["O", 0.7331, 0.8769, 0.7011], ["O", 0.869, 0.381, 0.9878], ["Sr", 0.445, 0.5296, 0.5591], ["Ti", 0.7032, 0.3881, 0.556], ["O", 0.937, 0.1209, 0.659], ["Sr", 0.5924, 0.5772, 0.8346], ["O", 0.2604, 0.8496, 0.874], ["O", 0.2514, 0.1872, 0.5192], ["O", 0.1957, 0.0179, 0.9617], ["O", 0.4502, 0.5977, 0.6255], ["Sr", 0.2804, 0.0167, 0.4597], ["O", 0.7958, 0.2009, 0.8907], ["Sr", 0.6931, 0.665, 0.7357], ["Ti", 0.0428, 0.5045, 0.7108], ["Ti", 0.6342, 0.3146, 0.7643], ["O", 0.5455, 0.5369, 0.4358], ["O", 0.4669, 0.6256, 0.7114], ["O", 0.3562, 0.0883, 0.8904], ["Ti", 0.0938, 0.2218, 0.5381], ["O", 0.5041, 0.3756, 0.6763], ["Ti", 0.6187, 0.9259, 0.6632], ["Sr", 0.153, 0.0258, 0.62], ["O", 0.8095, 0.9318, 0.8043], ["Sr", 0.7535, 0.7424, 0.9363], ["O", 0.3232, 0.042, 0.7417], ["O", 0.0519, 0.0346, 0.4366], ["Sr", 0.8454, 0.7236, 0.6573], ["O", 0.4638, 0.2218, 0.4797], ["O", 0.0729, 0.2105, 0.5892], ["O", 0.9501, 0.2873, 0.8256], ["Sr", 0.1308, 0.7294, 0.9137], ["O", 0.2145, 0.725, 0.5799], ["O", 0.2185, 0.2484, 0.4412], ["Ti", 0.1759, 0.9857, 0.7255], ["O", 0.6847, 0.4739, 0.7751], ["O", 0.1679, 0.8512, 0.7544], ["Sr", 0.8521, 0.0942, 0.5857], ["Sr", 0.9262, 0.0729, 0.845], ["O", 0.569, 0.3228, 0.8767], ["O", 0.8079, 0.3347, 0.5957], ["Sr", 0.493, 0.4846, 0.9336], ["Sr", 0.441, 0.1849, 0.8276], ["O", 0.9711, 0.4786, 0.4407], ["Ti", 0.0401, 0.207, 0.6878], ["O", 0.3722, 0.8744, 0.9849], ["O", 0.1237, 0.629, 0.9855], ["O", 0.4718, 0.2738, 0.96], ["Ti", 0.2796, 0.5423, 0.8409], ["O", 0.3763, 0.3823, 0.41], ["O", 0.1024, 0.1536, 0.8911], ["O", 0.0966, 0.425, 0.7542], ["O", 0.1945, 0.183, 0.6734], ["O", 0.4708, 0.8886, 0.6825], ["Sr", 0.1289, 0.5621, 0.4885], ["Sr", 0.9818, 0.3448, 0.8949], ["Ti", 0.7228, 0.3078, 0.8565], ["Ti", 0.2032, 0.0186, 0.8746], ["O", 0.7123, 0.2274, 0.7273], ["O", 0.6711, 0.5512, 0.5413], ["O", 0.6781, 0.7603, 0.8687], ["O", 0.4036, 0.5894, 0.8758], ["Sr", 0.3021, 0.737, 0.6562], ["Sr", 0.6629, 0.7895, 0.5571], ["O", 0.971, 0.6386, 0.6073], ["Ti", 0.5267, 0.5384, 0.6682], ["O", 0.6331, 0.1227, 0.4074]]}, "structure_after_r2scan": {"lattice_angstrom": [[10.88, 0.0, 0.0], [0.0, 10.88, 0.0], [0.0, 0.0, 34.238]], "sites_fractional": [["Si", 0.9854, 0.984, 0.3977], ["Si", 0.2743, 0.2861, 0.397], ["Si", 0.0204, 0.528, 0.3987], ["Si", 0.2312, 0.736, 0.3957], ["Si", 0.5286, 0.0244, 0.3988], ["Si", 0.7367, 0.2346, 0.3929], ["Si", 0.4868, 0.4907, 0.3944], ["Si", 0.7756, 0.7781, 0.4051], ["Si", 0.124, 0.3822, 0.3584], ["Si", 0.3762, 0.129, 0.3603], ["Si", 0.122, 0.8754, 0.357], ["Si", 0.3726, 0.6274, 0.3562], ["Si", 0.6251, 0.3774, 0.356], ["Si", 0.8786, 0.123, 0.3566], ["Si", 0.6303, 0.8748, 0.3609], ["Si", 0.8732, 0.6334, 0.3612], ["Si", 0.0027, 0.2514, 0.3182], ["Si", 0.2512, 0.0022, 0.319], ["Si", 0.9979, 0.7496, 0.3177], ["Si", 0.2499, 0.5013, 0.3169], ["Si", 0.4997, 0.2499, 0.3175], ["Si", 0.7501, 0.9985, 0.3178], ["Si", 0.5033, 0.7529, 0.3188], ["Si", 0.7535, 0.5047, 0.3188], ["Si", 0.125, 0.125, 0.278], ["Si", 0.375, 0.375, 0.278], ["Si", 0.125, 0.625, 0.278], ["Si", 0.375, 0.875, 0.278], ["Si", 0.625, 0.125, 0.278], ["Si", 0.875, 0.375, 0.278], ["Si", 0.625, 0.625, 0.278], ["Si", 0.875, 0.875, 0.278], ["Si", 0.0, 0.0, 0.2383], ["Si", 0.25, 0.25, 0.2383], ["Si", 0.0, 0.5, 0.2383], ["Si", 0.25, 0.75, 0.2383], ["Si", 0.5, 0.0, 0.2383], ["Si", 0.75, 0.25, 0.2383], ["Si", 0.5, 0.5, 0.2383], ["Si", 0.75, 0.75, 0.2383], ["Si", 0.125, 0.375, 0.1986], ["Si", 0.375, 0.125, 0.1986], ["Si", 0.125, 0.875, 0.1986], ["Si", 0.375, 0.625, 0.1986], ["Si", 0.625, 0.375, 0.1986], ["Si", 0.875, 0.125, 0.1986], ["Si", 0.625, 0.875, 0.1986], ["Si", 0.875, 0.625, 0.1986], ["Si", 0.0, 0.25, 0.1589], ["Si", 0.25, 0.0, 0.1589], ["Si", 0.0, 0.75, 0.1589], ["Si", 0.25, 0.5, 0.1589], ["Si", 0.5, 0.25, 0.1589], ["Si", 0.75, 0.0, 0.1589], ["Si", 0.5, 0.75, 0.1589], ["Si", 0.75, 0.5, 0.1589], ["Si", 0.125, 0.125, 0.1192], ["Si", 0.375, 0.375, 0.1192], ["Si", 0.125, 0.625, 0.1192], ["Si", 0.375, 0.875, 0.1192], ["Si", 0.625, 0.125, 0.1192], ["Si", 0.875, 0.375, 0.1192], ["Si", 0.625, 0.625, 0.1192], ["Si", 0.875, 0.875, 0.1192], ["Si", 0.9999, 0.0001, 0.0784], ["Si", 0.2484, 0.2506, 0.0786], ["Si", 0.9987, 0.5014, 0.0803], ["Si", 0.2535, 0.7453, 0.08], ["Si", 0.4993, 0.9995, 0.0794], ["Si", 0.752, 0.2474, 0.079], ["Si", 0.499, 0.5007, 0.0785], ["Si", 0.7497, 0.7496, 0.0787], ["Si", 0.1219, 0.379, 0.04], ["Si", 0.3706, 0.1212, 0.0391], ["Si", 0.1255, 0.8673, 0.0416], ["Si", 0.3738, 0.6226, 0.037], ["Si", 0.6252, 0.3739, 0.0403], ["Si", 0.8769, 0.1243, 0.0367], ["Si", 0.6211, 0.871, 0.0389], ["Si", 0.8726, 0.6214, 0.0393], ["Si", 0.9789, 0.2816, 0.9992], ["Si", 0.2646, 0.9697, 0.0013], ["Si", 0.0194, 0.727, 0.0015], ["Si", 0.2259, 0.5162, 0.9979], ["Si", 0.5186, 0.2294, 0.0022], ["Si", 0.7252, 0.0145, 0.9998], ["Si", 0.4775, 0.7694, 0.9972], ["Si", 0.764, 0.4797, 0.9993], ["O", 0.1079, 0.3825, 0.5211], ["Sr", 0.9267, 0.4598, 0.7922], ["Ti", 0.3867, 0.3429, 0.4757], ["O", 0.6232, 0.0795, 0.6495], ["O", 0.7063, 0.5351, 0.9601], ["Ti", 0.0641, 0.7505, 0.5727], ["O", 0.7203, 0.0177, 0.5405], ["Sr", 0.262, 0.2175, 0.9395], ["O", 0.2854, 0.7969, 0.4348], ["O", 0.8042, 0.4479, 0.8538], ["O", 0.382, 0.9667, 0.5827], ["O", 0.3054, 0.3688, 0.8207], ["O", 0.319, 0.6225, 0.7965], ["O", 0.6943, 0.5449, 0.6671], ["O", 0.1642, 0.5542, 0.6762], ["O", 0.4812, 0.756, 0.5331], ["Ti", 0.6798, 0.8608, 0.8267], ["Sr", 0.8255, 0.027, 0.7399], ["O", 0.2018, 0.9138, 0.6731], ["Sr", 0.7403, 0.3116, 0.6566], ["O", 0.0687, 0.1262, 0.5191], ["Sr", 0.1414, 0.785, 0.8152], ["Sr", 0.0186, 0.9176, 0.4986], ["O", 0.1795, 0.0221, 0.8215], ["O", 0.6817, 0.8218, 0.6204], ["O", 0.9676, 0.7843, 0.9609], ["O", 0.792, 0.2816, 0.4338], ["Sr", 0.9851, 0.0232, 0.9416], ["O", 0.0392, 0.2435, 0.9582], ["Sr", 0.5559, 0.1043, 0.5816], ["O", 0.9873, 0.3556, 0.6769], ["O", 0.6935, 0.218, 0.8053], ["O", 0.1317, 0.6279, 0.4108], ["O", 0.1319, 0.5656, 0.8567], ["Sr", 0.464, 0.8442, 0.8927], ["Sr", 0.6693, 0.1487, 0.4831], ["O", 0.6223, 0.1232, 0.9906], ["O", 0.9222, 0.5843, 0.7232], ["Sr", 0.4944, 0.7547, 0.4592], ["O", 0.028, 0.7107, 0.5233], ["O", 0.6177, 0.3223, 0.5768], ["O", 0.8831, 0.8837, 0.415], ["Sr", 0.3467, 0.4573, 0.7455], ["O", 0.0442, 0.0895, 0.7289], ["O", 0.8112, 0.2937, 0.5161], ["O", 0.0472, 0.9078, 0.8837], ["Sr", 0.1586, 0.2191, 0.786], ["O", 0.2754, 0.4585, 0.9576], ["O", 0.5862, 0.9831, 0.8471], ["Sr", 0.0733, 0.4293, 0.6102], ["O", 0.7253, 0.7319, 0.4467], ["O", 0.4845, 0.2712, 0.7586], ["O", 0.3518, 0.4863, 0.4974], ["O", 0.2482, 0.8935, 0.5133], ["Sr", 0.6086, 0.1279, 0.916], ["O", 0.7565, 0.9686, 0.9556], ["Sr", 0.9943, 0.2652, 0.4646], ["O", 0.4918, 0.9833, 0.4429], ["O", 0.0091, 0.9076, 0.5753], ["Sr", 0.732, 0.4862, 0.4648], ["O", 0.5998, 0.762, 0.791], ["Sr", 0.4113, 0.8072, 0.751], ["Ti", 0.3444, 0.8399, 0.5518], ["Sr", 0.4395, 0.1494, 0.6936], ["O", 0.5271, 0.7262, 0.9546], ["O", 0.7495, 0.864, 0.6986], ["O", 0.8694, 0.3787, 0.9872], ["Sr", 0.4874, 0.5165, 0.5567], ["Ti", 0.7576, 0.3863, 0.5567], ["O", 0.9788, 0.1176, 0.6438], ["Sr", 0.606, 0.5656, 0.8353], ["O", 0.2686, 0.8342, 0.8718], ["O", 0.3365, 0.2183, 0.5112], ["O", 0.197, 0.0172, 0.9627], ["O", 0.4458, 0.5698, 0.6233], ["Sr", 0.2767, 0.0293, 0.4587], ["O", 0.8123, 0.1925, 0.8873], ["Sr", 0.6974, 0.6526, 0.7333], ["Ti", 0.0495, 0.4883, 0.7068], ["Ti", 0.6477, 0.3031, 0.7606], ["O", 0.5461, 0.5569, 0.4311], ["O", 0.466, 0.6115, 0.7089], ["O", 0.3647, 0.0698, 0.889], ["Ti", 0.1806, 0.2423, 0.5351], ["O", 0.5124, 0.3603, 0.6775], ["Ti", 0.6314, 0.9128, 0.6621], ["Sr", 0.1807, 0.0311, 0.6149], ["O", 0.8209, 0.9165, 0.8037], ["Sr", 0.7545, 0.7429, 0.938], ["O", 0.3217, 0.0351, 0.7419], ["O", 0.0491, 0.0414, 0.4365], ["Sr", 0.8494, 0.7036, 0.6539], ["O", 0.5467, 0.3298, 0.4796], ["O", 0.1772, 0.2405, 0.5867], ["O", 0.9763, 0.2704, 0.8201], ["Sr", 0.1347, 0.7185, 0.9124], ["O", 0.2359, 0.7443, 0.5829], ["O", 0.2337, 0.253, 0.4418], ["Ti", 0.1828, 0.9696, 0.722], ["O", 0.6858, 0.4638, 0.7729], ["O", 0.178, 0.83, 0.7493], ["Sr", 0.9019, 0.1222, 0.5724], ["Sr", 0.9414, 0.0619, 0.8425], ["O", 0.5843, 0.3109, 0.8724], ["O", 0.8682, 0.3528, 0.5956], ["Sr", 0.4923, 0.4895, 0.9361], ["Sr", 0.4573, 0.1752, 0.827], ["O", 0.9761, 0.4811, 0.4413], ["Ti", 0.0526, 0.1931, 0.6826], ["O", 0.3727, 0.8738, 0.9858], ["O", 0.1254, 0.6266, 0.9851], ["O", 0.4782, 0.2728, 0.9587], ["Ti", 0.2902, 0.5261, 0.8391], ["O", 0.3851, 0.3858, 0.4119], ["O", 0.115, 0.1445, 0.8895], ["O", 0.1178, 0.4137, 0.7491], ["O", 0.2114, 0.1847, 0.6733], ["O", 0.4864, 0.8775, 0.6844], ["Sr", 0.1451, 0.5705, 0.4854], ["Sr", 0.0047, 0.3409, 0.8879], ["Ti", 0.7378, 0.2959, 0.8527], ["Ti", 0.2068, 0.0046, 0.8729], ["O", 0.7366, 0.2271, 0.7235], ["O", 0.7086, 0.5403, 0.5383], ["O", 0.6845, 0.7542, 0.8689], ["O", 0.4144, 0.5665, 0.8736], ["Sr", 0.3089, 0.7226, 0.655], ["Sr", 0.7007, 0.7932, 0.5524], ["O", 0.9902, 0.6444, 0.6049], ["Ti", 0.5272, 0.5209, 0.6665], ["O", 0.6348, 0.1297, 0.4073]]}, "definitions": "The barrier for holes is the channel's valence edge less the insulator's, and that for electrons is the insulator's conduction edge less the channel's. By our own rule, the glass's valence edge passes over one filled level for every 20 anions, which in oxides usually puts it 0.2 to 0.7 eV under the highest, and with nitrogen can put it further. Its conduction edge passes over up to as many empty levels that are spread over fewer than ten atoms.", "run_times": ["r²SCAN and HSE06 on the channel's crystal in our DFT code (8 atoms): 26 s on 16 vCPUs (Intel Xeon).", "melt, quench and vibrations of the glass with PET-MAD, 6 runs (101 atoms): 1,499 to 1,997 s each on 4 vCPUs (AMD EPYC).", "r²SCAN relaxation of the glass in our DFT code, 6 runs (101 atoms): 167 to 757 s each on 16 vCPUs (AMD EPYC, Intel Xeon).", "levels of the glass in our DFT code, once with HSE06 and twice with dielectric-dependent PBE0, 6 runs (101 atoms): 287 to 1,269 s each on 16 vCPUs (AMD EPYC, Intel Xeon).", "melt and quench of the insulator on the channel with PET-MAD, 10 runs (219 atoms): 467 to 1,057 s each on 16 vCPUs (AMD EPYC, Intel Xeon).", "r²SCAN relaxation of the stack in our DFT code, 10 runs (219 atoms): 184 to 561 s each on 16 vCPUs (AMD EPYC, Intel Xeon)."]}